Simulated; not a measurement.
{"reaction": "WOCl4(NH3) → WOCl4 + NH3", "what": "Loss of NH3 from amminetetrachlorooxotungsten as a neutral molecule, in the gas", "ligands": {"NH3": "ammine"}, "about": "Each species is calculated as one uncharged molecule in vacuum, in its lowest form found, whatever its form in a real solid, liquid or vapour. Molecules are chosen to fill series, and some have never been made.", "series": ["Loss of L from WOCl4L as a neutral molecule, in the gas"], "method": {"program": "The DFT code, in Gaussian basis sets, with all electrons and scalar relativity (X2C).", "structures": "Shapes, conformers and spins were searched with the learned potential OrbMol-v2. The lowest few of each spin were then relaxed in PBE0-D3(BJ), which also gave the harmonic vibrations. That used x2c-TZVPPall on C and H, and the energies' basis on other atoms.", "energies": "Single points on those structures, each with a search for lower electronic states, in x2c-TZVPPall (quadruple zeta from K on) with added diffuse functions, and with no counterpoise correction. Open shells are unrestricted, and so is a singlet where that lowers it. Each species has the spin that is lowest in ωB97M-V, which is the main method. ωB97M(2) is a double hybrid.", "CCSD(T)": "On restricted Hartree–Fock orbitals, in x2c-TZVPPall, plus MP2's change on going to x2c-QZVPPall with added diffuse functions. Hf to Hg instead have cc-pwCVTZ-PP and cc-pwCVQZ-PP, with core potentials. The valence is correlated, with any shells just under it, and the rest is frozen. It isn't extrapolated to a complete basis.", "thermal_terms": "An ideal gas at 1 bar, of rigid rotors with PBE0-D3(BJ)'s unscaled harmonic vibrations. The entropy of modes under about 100 cm⁻¹ is damped by Grimme's formula. Only one conformer counts, so entropies and free energies of floppy molecules are rough. All the methods share these terms, and the spin–orbit shift.", "charges_and_bond_orders": "Intrinsic charges and spin populations come from the DFT code's own form of intrinsic atomic orbitals, and bond orders are Wiberg–Mayer indices in similar orbitals.", "spin_orbit_coupling": "Its shift is that of self-consistent two-component PBE0, in a triple-zeta basis with spin–orbit core potentials on heavy atoms. A light degenerate radical has its first-order lowering instead, and a free F, Cl or Br atom has its hydride's shift plus that lowering (an atom's from the DFT code's built-in PBE atom)."}, "check_against_measurements": "On 25 measured binding enthalpies of neutral ligands (mostly CO on transition metals, and amines and ethers on group 13), ωB97M-V is off by a mean of 13 kJ/mol (12%), and misses the marks that were set beforehand. Its changes between like molecules are 52% off, and 23 of the 27 clear ones have the right sign. The other methods' mean errors are PBE0-D3(BJ) 14% (a miss), r²SCAN-D4 17% (a miss), ωB97M(2) 27% (a miss), CCSD(T) 9.9% on 18. CCSD(T)'s leaves out 2 cases with a free Cu atom or opposed spins, withheld by a rule made after this check showed that such values can be far off.", "check_of_the_search": "Of 139 random reactions that were searched again, with 2.5 times the effort and other random starts, 0 of 263 species and 2 of 32 saddles came out over 4 kJ/mol lower. The largest fall in a barrier was 41 kJ/mol (13%). The reaction enthalpies moved by a mean of 0.1 kJ/mol (0.04%). That leaves out 1 whose repeat hadn't ended.", "products_less_reactants": {"enthalpy_at_298_K_kJ_per_mol": {"ωB97M-V": 94.5, "PBE0-D3(BJ)": 90.9, "r²SCAN-D4": 88.8, "ωB97M(2)": 98.0, "CCSD(T)": 95.6}, "agreement": "The 5 values agree on its sign. They span 9 kJ/mol, or 10% of ωB97M-V's.", "its_parts_kJ_per_mol": {"ωB97M-V electronic energy": 104.2, "spin–orbit shift": -0.7, "PBE0-D3(BJ) zero-point energy": -11.2, "heating to 298 K": 2.2}, "PBE0-D3(BJ)_entropy_at_298_K_J_per_mol_K": 138, "ωB97M-V_Gibbs_energy_at_1_bar_kJ_per_mol": {"298 K": 53, "500 K": 25, "700 K": -2}, "D3(BJ)_dispersion's_part_of_PBE0's_value_kJ_per_mol": 13.4}, "the_broken_bond_in_PBE0-D3(BJ)": {"ligand": "NH3", "distances_Å": {"W–N": 2.413}, "bond_order": 0.27, "relaxed_force_constant_N_per_m": 84, "ligand's_intrinsic_charge_e": 0.15, "ligand's_Bader_charge_e": 0.09, "electronic_energy_to_part_the_unrelaxed_fragments_kJ_per_mol": 119, "their_relaxation_afterwards_kJ_per_mol": {"the rest": -18, "the ligand": 0}}, "ceilings_on_the_rate": {"method": "A rough ceiling, as no path was searched: the equilibrium constant, times the rate at which the two products would rejoin if every collision of hard spheres 5 Å across did so, and at most kT/h. A barrier to rejoining, a change of spin or the need to line up makes the real rate lower, perhaps by powers of ten. It's the forward rate alone, in the high-pressure limit, so a small molecule at a reactor's pressure can be far slower, and a surface far faster. The rates aren't checked against measurements, and an error of 10 kJ/mol changes one 8-fold at 300 °C. The methods share their entropies, whose error can be tenfold too, and isn't in the spread.", "200 °C": {"log10_of_the_rate_per_s": {"ωB97M-V": 6.8, "PBE0-D3(BJ)": 7.2, "r²SCAN-D4": 7.4, "ωB97M(2)": 6.4, "CCSD(T)": 6.7}, "spread_across_methods_in_powers_of_ten": 1.0, "in_ωB97M-V": {"set_by": "the products' parting", "ΔH_kJ_per_mol": 93, "log10_of_the_prefactor_of_exp(−ΔH/RT)_per_s": 17.0}}, "300 °C": {"log10_of_the_rate_per_s": {"ωB97M-V": 8.6, "PBE0-D3(BJ)": 8.9, "r²SCAN-D4": 9.1, "ωB97M(2)": 8.2, "CCSD(T)": 8.5}, "spread_across_methods_in_powers_of_ten": 0.8, "in_ωB97M-V": {"set_by": "the products' parting", "ΔH_kJ_per_mol": 92, "log10_of_the_prefactor_of_exp(−ΔH/RT)_per_s": 16.9}}, "400 °C": {"log10_of_the_rate_per_s": {"ωB97M-V": 9.8, "PBE0-D3(BJ)": 10.1, "r²SCAN-D4": 10.2, "ωB97M(2)": 9.5, "CCSD(T)": 9.7}, "spread_across_methods_in_powers_of_ten": 0.7, "in_ωB97M-V": {"set_by": "the products' parting", "ΔH_kJ_per_mol": 90, "log10_of_the_prefactor_of_exp(−ΔH/RT)_per_s": 16.8}}}, "species": [{"species": "WOCl4(NH3)", "name": "amminetetrachlorooxotungsten", "formula": "H3Cl4NOW", "spin": "singlet", "starts_relaxed": {"by the learned potential": 32, "by DFT, until clearly higher": 2}, "in_PBE0-D3(BJ)": {"bonds_to_the_centre": [{"ligand": "O", "count": 1, "distances_Å": {"W–O": 1.673}, "bond_order": 1.99, "relaxed_force_constant_N_per_m": 973, "ligand's_intrinsic_charge_e": -0.4}, {"ligand": "Cl", "count": 4, "distances_Å": {"W–Cl": 2.308}, "bond_order": 0.83, "relaxed_force_constant_N_per_m": 208, "ligand's_intrinsic_charge_e": -0.33}, {"ligand": "NH3", "count": 1, "distances_Å": {"W–N": 2.413}, "bond_order": 0.27, "relaxed_force_constant_N_per_m": 84, "ligand's_intrinsic_charge_e": 0.15}], "angles_degrees": {"Cl–W–Cl": [88, 89, 162], "Cl–W–N": [80, 81, 82], "Cl–W–O": [99], "N–W–O": [179]}, "centre's_charge_e": {"intrinsic": 1.55, "Bader": 2.73}, "dipole_moment_D": 4.57, "highest_filled_level_eV": -8.6, "orbital_gap_eV": 4.15, "zero_point_energy_kJ_per_mol": 125.0, "entropy_at_298_K_J_per_mol_K": 438, "strongest_harmonic_infrared_bands_[cm⁻¹,km/mol]": [[364, 302], [616, 46], [1069, 114], [1218, 230], [3624, 51]], "atoms_Å": "W 0.000 0.000 0.000; O -0.364 0.842 -1.399; Cl 1.852 1.202 0.674; Cl 1.428 -1.582 -0.888; Cl -1.688 -1.572 -0.075; Cl -1.269 1.218 1.493; N 0.496 -1.197 2.036; H -0.358 -1.513 2.479; H 1.075 -2.007 1.848; H 0.991 -0.601 2.689"}}, {"species": "WOCl4", "name": "tetrachlorooxotungsten", "formula": "Cl4OW", "spin": "singlet", "starts_relaxed": {"by the learned potential": 16, "by DFT, until clearly higher": 3}, "in_PBE0-D3(BJ)": {"bonds_to_the_centre": [{"ligand": "O", "count": 1, "distances_Å": {"W–O": 1.662}, "bond_order": 1.98, "relaxed_force_constant_N_per_m": 1019, "ligand's_intrinsic_charge_e": -0.4}, {"ligand": "Cl", "count": 4, "distances_Å": {"W–Cl": 2.281}, "bond_order": 0.89, "relaxed_force_constant_N_per_m": 235, "ligand's_intrinsic_charge_e": -0.28}], "angles_degrees": {"Cl–W–Cl": [87, 152], "Cl–W–O": [104]}, "centre's_charge_e": {"intrinsic": 1.54, "Bader": 2.67}, "dipole_moment_D": 0.58, "highest_filled_level_eV": -8.94, "orbital_gap_eV": 4.01, "zero_point_energy_kJ_per_mol": 23.2, "entropy_at_298_K_J_per_mol_K": 383, "strongest_harmonic_infrared_bands_[cm⁻¹,km/mol]": [[154, 31], [264, 3], [391, 299], [411, 6], [1092, 89]], "atoms_Å": "W 0.000 0.000 0.000; O -0.677 -0.722 1.335; Cl -1.793 0.533 -1.306; Cl 0.365 -1.734 -1.436; Cl 2.242 -0.050 0.422; Cl 0.086 2.213 0.551"}}, {"species": "NH3", "name": "ammonia", "formula": "H3N", "smiles": "N", "spin": "singlet"}], "run_times": ["search over shapes, conformers and spins, with the learned potential OrbMol-v2, 3 runs (4 to 10 atoms): 11 to 61 s each on 4 vCPUs (AMD EPYC, Intel Xeon).", "PBE0-D3(BJ) relaxations and vibrations, in the DFT code (10 atoms): 252 s on 8 vCPUs (AMD EPYC).", "single points in four functionals, with PBE0's charges and bond orders, in the DFT code (10 atoms): 144 s on 8 vCPUs (AMD EPYC).", "PBE0-D3(BJ) relaxations and vibrations, in the DFT code, 2 runs (4 to 6 atoms): 7 to 598 s each on 4 vCPUs (AMD EPYC).", "single points in four functionals, with PBE0's charges and bond orders, in the DFT code, 2 runs (4 to 6 atoms): 15 to 90 s each on 4 vCPUs (AMD EPYC).", "PBE0 single points without and with spin–orbit coupling, in the DFT code, 3 runs (4 to 10 atoms): 3 to 32 s each on 4 vCPUs (AMD EPYC).", "CCSD(T) in a triple-zeta basis, and MP2 in a quadruple-zeta one, in the DFT code, 2 runs (6 to 10 atoms): 43 to 256 s each on 16 vCPUs (AMD EPYC).", "CCSD(T) in a triple-zeta basis, and MP2 in a quadruple-zeta one, in the DFT code (4 atoms): 3 s on 4 vCPUs (AMD EPYC).", "PBE0-D3(BJ) single points of the two unrelaxed fragments, in the DFT code (6 atoms): 26 s on 4 vCPUs (AMD EPYC)."]}